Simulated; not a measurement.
{"series": "Capture at the (+2/+1) level of Sn_Si in silicon, alone and with a neighbouring defect", "what_changes": "the neighbour", "about": "These values are gathered from the members' own records, and the series may have further members that aren't given here. A pair of members is compared in the methods that have both. The methods disagree on it if two put it in opposite orders, each by more than any stated margin, and it's otherwise too close to tell if one is within that margin. Signs are counted likewise. A percentage is null where the mean size is within the margin. Agreement between methods doesn't show that they're right.", "quantities": [{"quantity": "the level above the valence band, in eV", "methods_and_checks": ["DFT, in supercells of 120 to 224 sites, with the screened hybrid HSE06, r²SCAN with 1/ε∞ of exact exchange (DD-r²SCAN), the middle-range hybrid HISS and plain r²SCAN. Each has its own band edges and its own curves, along the line between the two charges' minima. A small v is a vacancy. HSE06's levels passed their lab check, missing 55 measured ones, mostly in Si, Ge and GaN, by 0.13 eV on average (10% of the gap), while HISS's and r²SCAN's failed it. HSE06's differences within a host missed by 0.14 eV, nearly their own mean size, its only three in oxides were about 0.4 eV too shallow, and no gate oxide or silicon nitride was checked."], "members": [{"member": "Sn_Si–Si_i", "note": "+1 is never the stable charge.", "HSE06": 0.73, "DD-r²SCAN": 0.66, "HISS": 0.9, "r²SCAN": 0.46}, {"member": "S_Si–Sn_Si", "note": "Its own record has further notes.", "HSE06": 0.61, "DD-r²SCAN": 0.54, "HISS": 0.87, "r²SCAN": 0.29}, {"member": "Se_Si–Sn_Si", "HSE06": 0.6, "DD-r²SCAN": 0.53, "HISS": 0.86, "r²SCAN": 0.28}, {"member": "Sn_Si–Te_Si", "note": "Its own record has further notes.", "DD-r²SCAN": 0.71, "HISS": 1.04, "r²SCAN": 0.43}, {"member": "Pt_Si–Sn_Si", "note": "It's outside the gap in r²SCAN.", "HSE06": 0.04, "DD-r²SCAN": 0.04, "HISS": 0.09, "r²SCAN": -0.06}]}, {"quantity": "the mean of the two charges' relaxation energies, in eV", "methods_and_checks": ["DFT, in supercells of 120 to 224 sites, with the screened hybrid HSE06, r²SCAN with 1/ε∞ of exact exchange (DD-r²SCAN), the middle-range hybrid HISS and plain r²SCAN. Each has its own band edges and its own curves, along the line between the two charges' minima. A small v is a vacancy. These missed their lab check: 20 in HSE06, mostly in GaN, were too large by 0.17 eV on average (53% of their mean), as an offset and not a factor, though changes within a host were good to 28%."], "members": [{"member": "Sn_Si–Si_i", "note": "+1 is never the stable charge. HSE06's and r²SCAN's rest on an extended curve.", "HSE06": 0.22, "HISS": 0.27, "r²SCAN": 0.23}, {"member": "S_Si–Sn_Si", "note": "Its own record has further notes.", "HSE06": 0.03, "DD-r²SCAN": 0.04, "HISS": 0.03, "r²SCAN": 0.03}, {"member": "Se_Si–Sn_Si", "HSE06": 0.03, "DD-r²SCAN": 0.04, "HISS": 0.04, "r²SCAN": 0.03}, {"member": "Sn_Si–Te_Si", "note": "Its own record has further notes.", "HSE06": 0.03, "DD-r²SCAN": 0.04, "HISS": 0.03, "r²SCAN": 0.03}, {"member": "Pt_Si–Sn_Si", "note": "r²SCAN's rests on an extended curve.", "HSE06": 0.14, "DD-r²SCAN": 0.12, "HISS": 0.16}]}, {"quantity": "the classical barrier to capturing an electron, in eV, where the level is in the gap and the curves give one under 2.5", "methods_and_checks": ["DFT, in supercells of 120 to 224 sites, with the screened hybrid HSE06, r²SCAN with 1/ε∞ of exact exchange (DD-r²SCAN), the middle-range hybrid HISS and plain r²SCAN. Each has its own band edges and its own curves, along the line between the two charges' minima. A small v is a vacancy. These missed their lab check: half of 16 in HSE06 were 0.12 to 2.3 eV where the measured activation energy is under 0.09, so a high one doesn't show that the real capture is slow."], "members": [{"member": "Sn_Si–Si_i", "note": "+1 is never the stable charge. HSE06's is 0.1 to 0.2, by where the extension begins. r²SCAN's rests on an extended curve.", "r²SCAN": 0.04}, {"member": "S_Si–Sn_Si", "note": "Its own record has further notes. HSE06's is not found, as the level stops moving."}, {"member": "Se_Si–Sn_Si", "note": "HSE06's is over 2.5."}, {"member": "Sn_Si–Te_Si", "note": "Its own record has further notes. HSE06's is not found, as the level stops moving."}, {"member": "Pt_Si–Sn_Si", "note": "HSE06's, DD-r²SCAN's and HISS's rest on an extended curve."}]}, {"quantity": "the classical barrier to capturing a hole, in eV, where the level is in the gap and the curves give one under 2.5", "methods_and_checks": ["DFT, in supercells of 120 to 224 sites, with the screened hybrid HSE06, r²SCAN with 1/ε∞ of exact exchange (DD-r²SCAN), the middle-range hybrid HISS and plain r²SCAN. Each has its own band edges and its own curves, along the line between the two charges' minima. A small v is a vacancy. These missed their lab check: half of 16 in HSE06 were 0.12 to 2.3 eV where the measured activation energy is under 0.09, so a high one doesn't show that the real capture is slow."], "members": [{"member": "Sn_Si–Si_i", "note": "+1 is never the stable charge. HISS's rests on an extended curve.", "DD-r²SCAN": 0.09, "r²SCAN": 0.02}, {"member": "S_Si–Sn_Si", "note": "Its own record has further notes."}, {"member": "Se_Si–Sn_Si"}, {"member": "Sn_Si–Te_Si", "note": "Its own record has further notes."}, {"member": "Pt_Si–Sn_Si", "HSE06": 0.02, "DD-r²SCAN": 0.01, "HISS": 0.01}]}]}